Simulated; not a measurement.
{"formula": "TlSrMnBr5", "space_group": "C2/c", "property": "effective masses", "method": {"name": "r²SCAN+U+rVV10 without spin–orbit coupling or phonons, as the bare bands' conductivity masses, averaged over each edge's carriers at 300 K", "program": "The DFT code and BoltzTraP2 26.3.1"}, "notes": ["A carrier's mass is the harmonic mean over directions.", "The distance to the next band is the least at one k-point, among the states within 0.1 eV of the edge.", "Spin–orbit coupling on its heavy atoms can change the masses markedly.", "The moments are held in their order, which a real crystal may have lost at 300 K. Another order, even of nearly the same energy, can halve or double a heavy mass.", "These masses can depend strongly on the U, and with the same U two codes differed by a quarter in one of our tests. Real carriers in such a crystal may hop as small polarons, which are left out.", "Coordinates of k are in the reciprocal axes of the conventional cell.", "The remaining notes are on the crystal's structure and ground state.", "In our tests on five chlorides and bromides, the gap in r²SCAN with a U was up to 1.5 eV too narrow.", "With spin–orbit coupling a gap in r²SCAN+U+rVV10 is usually too narrow, so it needn't be nearer the real one than the gap without.", "r²SCAN+U+rVV10 can choose the wrong magnetic order, or give one to a crystal that really has none."], "caution": "Some of these results are doubtful; see the notes after them.", "values": {"electron_mass_mₑ": 1.7, "electron_masses_by_direction_mₑ": {"at 8° from [101]": 1.1, "at 14° from [10−1]": 1.5, "along b": 4.5}, "electron_density_of_states_mass_mₑ": 2.9, "effective_density_of_conduction_states_at_300_K_per_cm3": 1.2e+20, "conduction_bottom_at": "near k = (0.24, 0, −0.27)", "distance_to_the_next_conduction_band_of_its_spin_eV": 0.1, "hole_mass_mₑ": 8.0, "hole_masses_by_direction_mₑ": {"at 11° from the normal to the bc plane": 4.0, "along b": 11, "at 11° from c": 30}, "hole_density_of_states_mass_mₑ": 7.9, "effective_density_of_valence_states_at_300_K_per_cm3": 5.6e+20, "valence_top_at": "near k = (0.53, 0, 0.17)", "distance_to_the_next_valence_band_of_its_spin_eV": 0.11}, "structure": {"cell": {"a": 9.415, "b": 12.825, "c": 10.271, "beta": 112.03}, "sites": [["Tl", "4e", 0, 0.3559, 0.25], ["Sr", "4a", 0, 0, 0], ["Mn", "4e", 0, 0.6798, 0.25], ["Br", "4e", 0, 0.109, 0.25], ["Br", "8f", 0.1364, 0.2089, 0.6326], ["Br", "8f", 0.1702, 0.4311, 0.952]], "relaxed_in": "r²SCAN+U+rVV10 (U = 1.7 eV on Mn)", "starting_structure": "a calculated one from the Alexandria database"}, "ground_state": {"method": "r²SCAN+U+rVV10", "program": "dft", "energy_above_hull_meV_per_atom": 90, "magnetic_order": "antiferromagnetic", "kind_of_order_is_decided_in_this_method": false}, "notes_on_the_results": {"notes": ["The remaining notes are on the crystal's structure and ground state.", "The magnetic order is undecided, since the lowest states are too close to rank with confidence.", "The gap depends on the order: in r²SCAN+U+rVV10 and on the same k-points, another state, with a net moment of 5.0 μB per formula unit, has a gap that is 0.07 eV narrower."], "on_the_method": {"known_error": "We have no test on magnets or on bands as narrow as its holes', whose masses depend strongly on the functional and the U, and whose real carriers often hop as small polarons."}}, "run_times": {"this_property": ["r²SCAN+U+rVV10 single point with band energies, 6 runs (16 atoms, 84 k-points, spin-polarised): from 39 s (bands at 2 k-points) to 5.0 min (bands at 320 k-points) on 16 vCPUs (Intel Xeon), summing to 17 min.", "BoltzTraP2, band interpolation and Boltzmann transport (16 atoms, 24 bands, 477 irreducible k-points): 9 s on 4 vCPUs (Intel Xeon).", "Together these used 4.6 vCPU-hours."]}}